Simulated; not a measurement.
{"formula": "CsZnBP2O8", "space_group": "P-1", "property": "Bader charges", "method": {"name": "r²SCAN, with Bader's analysis of the density", "program": "our DFT code", "known_error": "In our tests on over 100 crystals, our DFT code's and VASP's mean charges of an element differed by 0.01 e in the median, and by about 0.3 e at most, in perchlorates, where our DFT code's match a calculation with all the electrons."}, "notes": ["Sites are numbered by element in the order of the structure's list, and are given only where an element's atoms differ by 0.05 e or more.", "A Bader charge is not an oxidation state: in a salt it's usually smaller, and in an alloy it also counts how the atoms share the space.", "Our own script averages the atoms' charges, and gives any maximum of the density on a bond between two like atoms of a non-metal or metalloid to those atoms.", "The remaining notes are on the crystal's structure and ground state.", "The gap in r²SCAN is typically 20 to 30% too narrow, by our tests."], "structure": {"cell": {"a": 7.53, "b": 7.903, "c": 8.032, "alpha": 117.93, "beta": 102.84, "gamma": 104.64}, "sites": [["Cs", "2i", 0.2377, 0.3494, 0.0939], ["Zn", "2i", 0.2965, 0.7077, 0.7572], ["B", "2i", 0.2028, 0.9342, 0.4336], ["P", "2i", 0.0567, 0.2279, 0.4346], ["P", "2i", 0.4601, 0.901, 0.2277], ["O", "2i", 0.0475, 0.7602, 0.4147], ["O", "2i", 0.0851, 0.8029, 0.7555], ["O", "2i", 0.1019, 0.0297, 0.3499], ["O", "2i", 0.2476, 0.426, 0.5492], ["O", "2i", 0.2979, 0.8302, 0.3011], ["O", "2i", 0.3428, 0.0917, 0.6469], ["O", "2i", 0.399, 0.7203, 0.0086], ["O", "2i", 0.4867, 0.1108, 0.2576]], "relaxed_in": "r²SCAN", "starting_structure": "a measured one from the Crystallography Open Database"}, "values": {"mean_charges_e": {"Cs": 0.93, "Zn": 1.4, "B": 2.46, "P": 3.89, "O": -1.57}, "charges_of_unlike_sites_e": {"O1": -1.61, "O2": -1.53, "O3": -1.62, "O4": -1.52, "O5": -1.62, "O6": -1.62, "O7": -1.53, "O8": -1.52}, "mean_basin_volumes_Å3": {"Cs": 37.9, "Zn": 10.7, "B": 1.1, "P": 2.8, "O": 16.3}}, "ground_state": {"method": "r²SCAN", "program": "our DFT code", "energy_above_hull_meV_per_atom": 0, "magnetic_order": "none"}, "run_times": {"this_property": ["Our DFT code, r²SCAN single point with Bader charges (26 atoms, 5×5×5 k-mesh): 29 s on 16 vCPUs (AMD EPYC)."]}}